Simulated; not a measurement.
{"formula": "Ni3Zn5", "space_group": "I4/mmm", "property": "plasma frequency and Fermi velocity", "method": {"name": "r²SCAN", "program": "The DFT code and BoltzTraP2 26.3.1", "known_error": "In our tests on 28 metals, its plasma frequencies missed the measured ones by 13% in the median and were mostly too high, most of all in the magnets Fe and FeSn, at 1.7 and 2.6 times the measured."}, "notes": ["BoltzTraP2 interpolated the bands from 525 irreducible k-points. The sums over the Fermi surface are at 300 K, without spin–orbit coupling. The plasma frequency is Drude's, unscreened. All electrons are taken to have one mean free path λ, which isn't calculated. Correlations that make electrons heavier are left out."], "values": {"plasma_frequency_eV": 5.18, "rms_fermi_velocity_1e5_m_per_s": 5.84, "resistivity_times_mean_free_path_1e-16_ohm_m2": 12.9, "lowest_plasma_frequency_eV": 5.13, "highest_plasma_frequency_eV": 5.29, "resistivity_times_mean_free_path_along_best_axis_1e-16_ohm_m2": 12.6, "resistivity_times_mean_free_path_along_worst_axis_1e-16_ohm_m2": 13.5}, "structure": {"cell": {"a": 3.707, "c": 14.089}, "sites": [["Ni", "2a", 0, 0, 0], ["Ni", "4e", 0, 0, 0.2481], ["Zn", "2b", 0, 0, 0.5], ["Zn", "8g", 0, 0.5, 0.1314]], "relaxed_in": "r²SCAN", "starting_structure": "a calculated one from the Alexandria database"}, "ground_state": {"method": "r²SCAN", "program": "dft", "energy_above_hull_meV_per_atom": 23, "magnetic_order": "none"}, "notes_on_the_results": {"notes": ["The plasma frequency is 5.13 eV in the ab plane and 5.29 along c, with a root mean square of 5.18. On their own k-mesh, these sums have 0.36 states per eV and atom at the Fermi level.", "The resistivity times λ is 12.6 × 10⁻¹⁶ Ω m² in the ab plane and 13.5 along c, with a harmonic mean of 12.9."]}, "run_times": {"this_property": ["r²SCAN single point with band energies, 2 runs (8 atoms, 512 k-points): 13 s (bands at 87 k-points) and 21 s (bands at 212 k-points) on 4 vCPUs (AMD EPYC).", "r²SCAN single point with band energies, 3 runs (8 atoms, 512 k-points): from 12 s (bands at 525 k-points) to 13 s (bands at 320 k-points) on 16 vCPUs (AMD EPYC), summing to 37 s.", "BoltzTraP2, band interpolation and Boltzmann transport, 3 runs (8 atoms, 6 bands): from 12 s (525 irreducible k-points) to 14 s (212 irreducible k-points) on 4 vCPUs (AMD EPYC), summing to 39 s.", "Together these used 15 vCPU-minutes."]}}